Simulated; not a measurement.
{"formula": "HgSn3SbP", "space_group": "P2_1/m", "property": "Mössbauer parameters", "of": {"nucleus": "119Sn"}, "method": {"name": "r²SCAN+rVV10", "program": "dft", "known_error": "In our tests its isomer shifts missed 27 measured ones by 0.12 mm/s on average, and its splittings were typically a quarter off, and too large for tin(II)."}, "notes": ["The parameters are for atoms at rest. Velocities are for the γ ray of 23.87 keV. The splitting has the sign of eQVzz, for the excited level's tabulated quadrupole moment Q of −132 mb (Stone, IAEA, INDC(NDS)-0833, 2021). A site's number counts its element's sites in the structure's order.", "The isomer shift is against CaSnO₃ or SnO₂, from the density at the nucleus by a straight line that is fitted to the measured shifts of 27 sites. How well it ranks similar crystals hasn't been tested.", "Spin–orbit coupling is left out, which can move the gradients at and beside Hg, Sn and Sb. In our tests it moved some heavy elements' by next to nothing, and Bi's in Bi₂Se₃ by over half.", "Where the asymmetry is near 1, the signs and Vzz's axis say little."], "structure": {"cell": {"a": 7.206, "b": 4.022, "c": 11.468, "beta": 102.54}, "sites": [["Hg", "2e", 0.1435, 0.25, 0.179], ["Sn", "2e", 0.0674, 0.25, 0.6812], ["Sn", "2e", 0.546, 0.25, 0.6796], ["Sn", "2e", 0.7359, 0.25, 0.0147], ["Sb", "2e", 0.7364, 0.25, 0.4455], ["P", "2e", 0.3799, 0.25, 0.8709]], "relaxed_in": "r²SCAN+rVV10", "starting_structure": "a calculated one from the Alexandria database"}, "values": {"sites": {"Sn1": {"isomer_shift_mm_per_s": 2.88, "quadrupole_splitting_mm_per_s": 0.46, "Vzz_1e21_V_per_m2": 4.87, "asymmetry": 0.98}, "Sn2": {"isomer_shift_mm_per_s": 2.85, "quadrupole_splitting_mm_per_s": -0.31, "Vzz_1e21_V_per_m2": 3.72, "asymmetry": 0.36, "Vzz_axis": "towards a neighbouring P"}, "Sn3": {"isomer_shift_mm_per_s": 2.55, "quadrupole_splitting_mm_per_s": 0.79, "Vzz_1e21_V_per_m2": 8.23, "asymmetry": 0.99}}, "mean_isomer_shift_mm_per_s": 2.76}, "ground_state": {"method": "r²SCAN+rVV10", "program": "dft", "energy_above_hull_meV_per_atom": 83, "magnetic_order": "none"}, "notes_on_the_results": {"notes": ["At Sn1 the asymmetry is so near 1 that the quadrupole splitting and Vzz have no sign.", "At Sn2, a coarser mesh of k-points changes the quadrupole splitting by 0.02 mm/s.", "At Sn3 the asymmetry is so near 1 that the quadrupole splitting and Vzz have no sign.", "By Löwdin's projections, Sn1's valence shell holds 1.74 s and 2.31 p electrons, of which the p orbital along the axis of Vzz holds 0.68 electrons, and the two across it 0.82 each on average; Sn2's valence shell holds 1.73 s and 2.32 p electrons, of which the p orbital along the axis of Vzz holds 0.69 electrons, and the two across it 0.81 each on average; Sn3's valence shell holds 1.67 s and 2.37 p electrons, of which the p orbital along the axis of Vzz holds 0.91 electrons, and the two across it 0.73 each on average. These counts move charge from anions to cations, so they compare only between sites with like neighbours, and to about 0.03 electron. In our tests an imbalance of under 0.2 electron followed the gradient poorly. In a few test crystals an s electron was worth about +3.6 mm/s of shift, and a p electron −0.4."]}, "run_times": {"this_property": ["r²SCAN+rVV10 single point with electric field gradients, 2 runs (12 atoms): 15 s (294 k-points) and 31 s (594 k-points) on 16 vCPUs (AMD EPYC).", "r²SCAN+rVV10 single point (12 atoms, 294 k-points): 26 s on 16 vCPUs (AMD EPYC).", "Together these used 19 vCPU-minutes."]}}